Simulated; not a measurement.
{"formula": "CsK2AgO2", "space_group": "I4/mmm", "property": "electric field gradients and quadrupole couplings", "method": {"name": "r²SCAN+rVV10", "program": "dft", "known_error": "In our tests on 74 crystals, 83 quadrupole couplings of various elements lay typically 10% from the measured ones, and within 25% four times in five, though small ones can be far off."}, "notes": ["The gradients are for atoms at rest. Vzz is the tensor's principal value of largest size. A coupling is the size of eQVzz/h, for the isotope's tabulated quadrupole moment Q (Stone, IAEA, INDC(NDS)-0833, 2021).", "The remaining notes are on the crystal's structure and ground state.", "r²SCAN+rVV10 puts Cu's and Ag's filled d levels too high, so such a compound's gap is typically 0.8 to 1.5 eV too narrow, and can close."], "caution": "The crystal's structure or ground state is in some doubt; see the notes after the results.", "structure": {"cell": {"a": 5.315, "c": 9.835}, "sites": [["Cs", "2a", 0, 0, 0], ["K", "4d", 0, 0.5, 0.25], ["Ag", "2b", 0, 0, 0.5], ["O", "4e", 0, 0, 0.2965]], "relaxed_in": "r²SCAN+rVV10", "starting_structure": "a calculated one, made by putting other elements into a structure from the Materials Project or the Crystallography Open Database and relaxing it with the learned potential PET-OMat"}, "values": {"sites": {"Cs": {"Vzz_1e21_V_per_m2": -19.5, "asymmetry": 0.0, "isotope": "133Cs", "quadrupole_coupling_size_MHz": 1.61, "highest_NQR_line_MHz": 0.346}, "K": {"Vzz_1e21_V_per_m2": 7.07, "asymmetry": 0.0, "Vzz_axis": "along c", "isotope": "39K", "quadrupole_coupling_size_MHz": 10.3, "highest_NQR_line_MHz": 5.15}, "Ag": {"Vzz_1e21_V_per_m2": -27.1, "asymmetry": 0.0}, "O": {"Vzz_1e21_V_per_m2": 8.91, "asymmetry": 0.0, "isotope": "17O", "quadrupole_coupling_size_MHz": 5.51, "highest_NQR_line_MHz": 1.65}}}, "ground_state": {"method": "r²SCAN+rVV10", "program": "dft", "energy_above_hull_meV_per_atom": 15, "magnetic_order": "none"}, "notes_on_the_results": {"notes": ["The remaining notes are on the crystal's structure and ground state.", "The crystal's relaxation began in space group I4mm with 6 atoms in the primitive cell, and ended within 0.03 Å of the higher symmetry of space group I4/mmm.", "The crystal lies 15 meV per atom above another structure of this formula, one built by analogy with a form of CsK₂AuO₂, in space group Pnma."]}, "run_times": {"this_property": ["r²SCAN+rVV10 single point with electric field gradients (6 atoms, 245 k-points): 24 s on 4 vCPUs (Intel Xeon)."]}}